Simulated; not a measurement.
{"formula": "RbCdAuS2", "space_group": "Pcca", "property": "Seebeck coefficient against doping and temperature", "of": {"carriers": "holes"}, "method": {"name": "Boltzmann equation at a constant relaxation time, on HSE06's bands with spin–orbit coupling, as our own script fitted them to its levels and r²SCAN's", "program": "The DFT code and BoltzTraP2 26.3.1", "known_error": "In our only tests with gaps over 1 eV in r²SCAN, on three oxides and TiCoSb, whose gaps reach 2.2 eV, it fell short of all 14 measured coefficients, typically by a third. Our checks add no k-points between the lines that a note describes, so a value can occasionally be off by several times what they show, above all where many bands cross near an edge, as in a supercell."}, "notes": ["Each mass is that of one parabolic band with as many holes and the same conductivity or Seebeck coefficient.", "The values without an axis are for grains of all orientations side by side.", "While one sign of carrier conducts, the coefficient depends on how the relaxation time changes with energy, and not on its length. The second set of values has scattering in proportion to the density of states, which in doped crystals missed measurements by more, nearly always falling short, and sometimes had the wrong sign.", "Doping only moves the Fermi level in the static crystal's bands, which is crude at 10²¹ per cm³. Phonon drag and polarons are left out, and whether the crystal can be so doped or so heated isn't calculated.", "The remaining notes are on the crystal's structure and ground state.", "The gap in r²SCAN+rVV10 is typically 20 to 30% too narrow, by our tests."], "caution": "Some of these results are doubtful; see the notes after them.", "values": {"net_doping_per_cm3": [1e+18, 1e+19, 1e+20, 1e+21], "seebeck_coefficient_microvolt_per_K": {"300 K": [492, 296, 122, 45], "600 K": [591, 394, 208, 89], "900 K": [662, 465, 274, 124]}, "seebeck_coefficient_with_scattering_by_density_of_states_microvolt_per_K": {"300 K": [441, 247, 78, -21], "600 K": [525, 328, 139, -3], "900 K": [581, 383, 189, 26]}, "seebeck_coefficient_by_axis_microvolt_per_K": {"a": {"300 K": [491, 296, 123, null], "600 K": [583, 386, 197, 48], "900 K": [638, 440, 247, 77]}, "b": {"300 K": [494, 298, 124, 62], "600 K": [600, 403, 218, 108], "900 K": [679, 481, 291, 141]}, "c": {"300 K": [487, 291, 117, 62], "600 K": [592, 395, 212, 132], "900 K": [687, 490, 303, 171]}}, "conductivity_over_relaxation_time_1e18_per_ohm_m_s": {"300 K": [0.03, 0.3, 2.8, 18], "600 K": [0.026, 0.26, 2.5, 17], "900 K": [0.021, 0.21, 2.0, 14]}, "conductivity_over_relaxation_time_by_axis_1e18_per_ohm_m_s": {"a": {"300 K": [0.043, 0.43, 4.0, null], "600 K": [0.036, 0.36, 3.4, 19], "900 K": [0.027, 0.27, 2.5, 15]}, "b": {"300 K": [0.035, 0.35, 3.4, 25], "600 K": [0.031, 0.31, 3.0, 24], "900 K": [0.027, 0.27, 2.6, 21]}, "c": {"300 K": [0.013, 0.13, 1.1, 6.7], "600 K": [0.011, 0.1, 0.98, 7.4], "900 K": [0.0089, 0.089, 0.86, 7.3]}}, "fermi_level_below_the_valence_band_top_eV": {"300 K": [-0.08, -0.02, 0.07, 0.27], "600 K": [-0.23, -0.11, 0.03, 0.24], "900 K": [-0.4, -0.22, -0.04, 0.2]}, "conductivity_mass_in_electron_masses": {"300 K": [0.93, 0.94, 0.99, 1.5], "600 K": [1.1, 1.1, 1.1, 1.7], "900 K": [1.4, 1.4, 1.4, 2.0]}, "seebeck_mass_in_electron_masses": {"300 K": [0.99, 0.99, 1.0, 1.5], "600 K": [1.1, 1.1, 1.1, 1.6], "900 K": [1.2, 1.2, 1.3, 1.6]}, "highest_power_factor_over_relaxation_time_1e10_W_per_m_K2_s": {"300 K": 4.3, "600 K": 13, "900 K": 22}, "doping_at_that_power_factor_per_cm3": {"300 K": 8e+19, "600 K": 1e+21, "900 K": 7e+20}, "seebeck_coefficient_at_that_power_factor_microvolt_per_K": {"300 K": 140, "600 K": 89, "900 K": 140}, "with_a_coefficient_of_at_least_100_microvolt_per_K": {"highest_power_factor_over_relaxation_time_1e10_W_per_m_K2_s": {"600 K": 13}, "doping_at_that_power_factor_per_cm3": {"600 K": 7e+20}, "seebeck_coefficient_at_that_power_factor_microvolt_per_K": {"600 K": 101}}, "gap_of_these_bands_eV": 2.89}, "structure": {"cell": {"a": 13.787, "b": 5.622, "c": 6.868}, "sites": [["Rb", "4c", 0, 0.2866, 0.25], ["Cd", "4d", 0.25, 0, 0.0903], ["Au", "4e", 0.25, 0.5, 0.3461], ["S", "8f", 0.1343, 0.2019, 0.8418]], "relaxed_in": "r²SCAN+rVV10", "starting_structure": "a measured one from the Crystallography Open Database"}, "ground_state": {"method": "r²SCAN+rVV10", "program": "dft", "energy_above_hull_meV_per_atom": 3, "magnetic_order": "none"}, "notes_on_the_results": {"notes": ["The bands are r²SCAN's, corrected by a fit to HSE06's own levels at 35 k-points. Near the edges the fit misses a point that is left out of it by about 5 meV, on average.", "The bands have a gap of 2.89 eV, against a gap of 2.33 eV in r²SCAN with spin–orbit coupling.", "The sums count the calculated bands' states within 1.2 eV of the band edges, with BoltzTraP2's limit on the Fermi function's argument (fd._FD_XMAX) set to 60. For the second set, our script finds the mean squared velocity at each energy in bins of 0.005 meV, on up to eight randomly shifted k-meshes.", "BoltzTraP2 interpolated the bands from 639 k-points that symmetry leaves distinct, and misses further points near the edges by about 1 meV. The crystal's lattice planes lie up to 13.8 Å apart, so each k-point near a band edge was put on a line of 16 across the zone, at right angles to those planes. As a check, the sums were repeated with lines of half as many, and with a Fourier series that is smoother from one line to the next, each time with other random shifts. That changes the given tables of Seebeck coefficients and conductivities by 5% or less, with a coefficient's size taken as at least 86 μV/K and at most 500. Any that it changes by over 5%, or doesn't give, is null, as is an axis's coefficient wherever its conductivity is. So is any mass or power factor that rests on one, or itself changes by over 10%, or whose best doping isn't settled.", "The highest power factor is sought among the dopings of 10¹⁷ to 10²¹ per cm³ that give the coefficient the carriers' own sign, and leave the Fermi level within 0.5 eV of the gap. At 600 K it is still rising at one of those limits. At 600 K its coefficient is under 100 μV/K in size, so the carriers' own conduction of heat would leave a poor thermoelectric."]}, "run_times": {"this_property": ["r²SCAN single point, 2 runs (20 atoms): 24 s (16 k-points) and 35 s (80 k-points) on 4 vCPUs (AMD EPYC).", "r²SCAN single point with band energies, 3 runs (20 atoms, 16 k-points): from 10 s (bands at 33 k-points) to 14 s (bands at 25 k-points) on 16 vCPUs (AMD EPYC), summing to 38 s.", "r²SCAN+SOC single point with band energies, 6 runs (20 atoms, 16 k-points): from 26 s (bands at 5 k-points) to 2.0 min (bands at 59 k-points) on 16 vCPUs (Intel Xeon), summing to 7.0 min.", "Gaussian-process model of a hybrid's correction to the bands, 3 runs: 1 s each on 4 vCPUs (AMD EPYC), summing to 3 s.", "HSE06+SOC single point with band energies, 5 runs (20 atoms, 8 k-points, bands at 6 k-points, light settings): 71 s to 2.8 min each on 32 vCPUs, summing to 11 min.", "r²SCAN+SOC single point with band energies, 8 runs (20 atoms, 16 k-points): from 60 s (bands at 63 k-points) to 9.5 min (bands at 62 k-points) on 16 vCPUs (Intel Xeon), summing to 26 min.", "BoltzTraP2, band interpolation and Boltzmann transport, 3 runs (20 atoms, 18 bands): from 11 s (340 irreducible k-points) to 17 s (639 irreducible k-points) on 4 vCPUs (Intel Xeon), summing to 42 s.", "Together these used 15 vCPU-hours."]}}